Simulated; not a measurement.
{"material": "amorphous SiO₂/largely crystalline HfO₂ with an oxide layer of 75% Ga and 25% Ge", "family": "dipole layers between amorphous silica and largely crystalline hafnia", "design": {"dopant": "Ge", "codopant": "Ga", "share": 75}, "added_cations_1e14_per_cm2": {"Ga": 5.44, "Ge": 1.81}, "method": "Learned potentials made this structure. NEP89 quenched the two films, and PET-MAD relaxed them, and then, with every mass set to 25 u, melted the middle of the stack at 5000 K, held it at 3200 K for 4.5 ps, cooled it to 1400 K in 9 ps and then to 100 K, and relaxed it. r²SCAN at 500 eV (PAW, Γ point, dipole correction) then relaxed it for up to 12 steps, towards 0.12 eV/Å. Atoms tagged 0 stayed where the potentials put them, and those tagged 2 moved as one body. The undoped stacks' and crystalline oxides' values were calculated beforehand in the DFT code, with the same PAW files. A threshold shift is the vacuum step of a blank, which is the same stack with a layer of HfO₂, less this stack's.", "check_against_measurements": "This method missed its check: for six elements, differences between mean shifts were 0.32 V off, where 0.25 was allowed and predicting no change gives 0.44. That supports a large change's direction, and not its size. The other quantities are unchecked. No measured shift was compared for Ga. No measured shift was compared for Ge.", "limits": "There is no silicon channel, gate metal or fixed charge, and the layer was put at the interface by hand. The potentials have no explicit long-range electrostatics. PET-MAD's energies favour large dipoles more than r²SCAN's do, so it probably exaggerates differences between layers. The slab's free faces can set its gap. The melt's height is fixed by an assumed volume for each oxide, which the added thickness mostly repeats.", "note": "This is one small glass. Its step scatters from glass to glass by 0.6 to 1.2 V, depending on the layer, so only the mean of many is a prediction. A state's shares are as the DFT code divides it among the atoms, and another division would give other shares.", "zero_of_the_shifts": "The blank only adds HfO₂ to HfO₂, which should shift nothing, yet its vacuum step lies 0.26 ± 0.05 V from that of the stack with no layer, for an unknown cause. So the zero of these shifts is unsure by about that much, and those from the blank were mostly more negative than the measured ones.", "threshold_shift_of_all_cells_V": {"mean": 0.175, "standard_error": 0.072, "cells": 128, "mean_from_the_stack_with_no_layer": 0.44}, "r2SCAN": {"vacuum_step_hafnia_less_silica_eV": -1.737, "slab_gap_eV": 4.117, "highest_filled_state_shares": {"Si": 0.0, "O": 0.95, "Hf": 0.05, "Ge": 0.0, "Ga": 0.0}, "lowest_empty_state_shares": {"Si": 0.02, "O": 0.55, "Hf": 0.22, "Ge": 0.05, "Ga": 0.17}, "threshold_shift_V": -0.096, "largest_force_left_eV_per_angstrom": 0.119, "dopants": {"Ga": {"effective_coordination_number": 4.4, "oxygen_bond_angstrom": 1.895, "share_of_its_oxygens_on_Si": 0.33, "share_of_its_oxygens_on_Hf": 0.76}, "Ge": {"effective_coordination_number": 4.54, "oxygen_bond_angstrom": 1.799, "share_of_its_oxygens_on_Si": 0.1, "share_of_its_oxygens_on_Hf": 0.9}}, "Si_O_Si_bridges": 42, "oxygens_on_one_Si": 12, "O_O_bonds": 0}, "structure_from_the_learned_potentials": {"cell_angstrom": [10.5, 10.5, 29.0], "elements": "Si O O O O Si O Si O O O O O O O O Si O O O O Si Si O Si Si Si Si O O O O O O O O O Si O O O Si Si O O O Si O Si Si Si Si O O Si O O O O O O O Si Si O O Si Si O Si O O Hf O O O Hf O O Hf O Hf Hf Hf O O O Hf Hf Hf O O O O O O O O O O O Hf O Hf Hf O O O Hf Hf O Hf O Hf O O O O O Hf Hf O O O O O Hf O O O O Hf Hf O Hf O O O O O O O Hf Hf O Ge O O Ga Ge O Ga Ga O Ga Ga O O Ga O O O O O O", "tags": "111110011001101000000000011101110111111111001001100110110110101100000001212111111121211212121212122122221121111111212222212221112212211122221222111111111111111111111", "positions_angstrom": [[1.744, 9.731, 11.459], [5.845, 4.664, 16.168], [4.8, 0.687, 16.591], [2.236, 8.195, 11.271], [4.1, 10.232, 10.597], [8.188, 0.898, 6.945], [1.486, 5.811, 5.296], [5.242, 3.224, 12.607], [10.494, 6.945, 11.424], [5.612, 6.841, 7.292], [10.018, 4.666, 8.555], [8.163, 3.212, 10.363], [9.514, 6.08, 13.66], [2.063, 1.444, 7.916], [9.106, 9.013, 10.12], [3.98, 1.221, 5.967], [5.26, 0.381, 6.538], [0.76, 6.857, 7.611], [5.217, 0.581, 8.138], [10.128, 4.132, 6.049], [8.543, 2.496, 7.271], [6.962, 6.324, 8.091], [1.515, 7.2, 6.205], [6.756, 0.891, 6.133], [4.861, 9.972, 9.246], [1.557, 6.713, 11.227], [9.164, 1.994, 10.895], [1.605, 2.776, 15.117], [9.312, 0.175, 5.97], [3.714, 3.83, 12.605], [8.21, 5.801, 11.415], [2.221, 5.949, 12.491], [3.102, 7.544, 6.419], [0.246, 9.79, 12.11], [6.204, 4.276, 11.837], [2.615, 0.166, 12.515], [6.329, 9.427, 9.837], [9.493, 2.312, 13.966], [1.698, 10.408, 10.02], [10.287, 1.582, 9.694], [6.666, 5.375, 9.422], [4.752, 5.888, 15.947], [1.259, 4.335, 6.009], [4.125, 8.691, 8.553], [1.672, 5.837, 9.85], [7.865, 5.227, 7.225], [2.407, 1.551, 6.285], [8.563, 8.342, 12.491], [9.138, 6.792, 12.278], [0.943, 5.465, 8.432], [9.067, 4.085, 7.304], [7.787, 9.15, 9.205], [5.588, 2.92, 14.158], [0.387, 9.993, 7.835], [9.208, 9.583, 11.622], [0.524, 1.862, 14.375], [1.448, 0.438, 5.589], [8.502, 0.565, 11.435], [3.902, 5.524, 14.607], [7.754, 7.709, 8.524], [9.634, 2.598, 12.361], [8.077, 10.421, 8.29], [7.336, 4.628, 10.728], [2.911, 4.909, 13.492], [0.643, 8.482, 5.652], [5.111, 9.277, 6.213], [0.287, 9.986, 6.212], [4.492, 8.036, 7.097], [2.027, 2.975, 5.552], [0.948, 0.635, 8.836], [1.867, 4.512, 7.512], [1.71, 4.221, 14.388], [8.448, 9.715, 22.166], [6.116, 5.181, 19.101], [4.567, 9.708, 23.652], [5.923, 2.383, 19.138], [4.352, 4.481, 19.311], [5.88, 9.952, 19.481], [1.547, 6.854, 16.003], [1.891, 6.163, 17.977], [6.991, 2.396, 16.498], [7.538, 9.45, 18.424], [0.613, 0.953, 23.263], [4.661, 8.12, 19.471], [7.333, 0.966, 21.883], [8.72, 6.095, 19.958], [8.888, 7.942, 18.108], [5.865, 0.961, 23.276], [7.634, 6.131, 18.272], [3.205, 6.199, 22.172], [6.35, 7.719, 18.468], [1.758, 9.701, 23.69], [8.383, 4.095, 17.972], [4.567, 6.202, 23.654], [0.695, 6.199, 19.85], [1.76, 6.198, 23.69], [1.291, 8.002, 18.355], [7.013, 6.214, 23.704], [1.762, 2.7, 23.69], [2.759, 9.02, 14.909], [4.617, 4.458, 21.688], [0.616, 7.952, 23.267], [4.614, 0.956, 21.691], [0.614, 4.451, 23.266], [4.953, 2.552, 16.012], [6.975, 9.714, 16.378], [4.57, 2.71, 23.645], [3.539, 2.748, 20.148], [10.014, 6.245, 15.524], [2.096, 9.832, 18.324], [10.079, 8.234, 15.249], [4.584, 1.049, 19.608], [4.806, 10.256, 13.981], [10.186, 7.991, 19.643], [9.86, 0.965, 21.679], [3.576, 6.372, 19.862], [9.865, 7.96, 21.683], [4.618, 7.951, 21.694], [9.818, 9.715, 23.637], [5.864, 4.461, 23.278], [8.451, 6.214, 22.172], [3.873, 8.811, 17.664], [7.336, 7.963, 21.886], [7.013, 2.712, 23.698], [7.01, 9.712, 23.695], [0.52, 10.014, 19.559], [10.202, 4.461, 19.413], [8.478, 0.836, 17.933], [2.087, 0.951, 21.875], [9.819, 6.209, 23.645], [3.845, 5.867, 17.32], [8.449, 2.715, 22.167], [3.203, 9.702, 22.173], [3.384, 9.668, 20.056], [5.001, 9.295, 15.878], [8.641, 9.67, 20.087], [9.862, 4.463, 21.682], [2.091, 7.95, 21.882], [7.335, 4.468, 21.888], [2.087, 4.45, 21.877], [2.852, 1.155, 18.4], [9.821, 2.711, 23.639], [5.866, 7.958, 23.281], [3.203, 2.703, 22.168], [9.077, 3.628, 14.864], [2.108, 2.749, 18.194], [8.161, 5.985, 16.247], [8.574, 1.048, 14.42], [7.894, 0.796, 16.048], [1.21, 8.604, 15.701], [2.014, 4.361, 18.946], [7.62, 2.5, 18.55], [7.725, 4.134, 16.022], [5.331, 1.861, 11.779], [2.934, 0.231, 14.308], [9.94, 1.025, 19.762], [3.833, 3.305, 17.548], [5.374, 7.347, 15.707], [4.628, 0.295, 12.193], [3.03, 1.953, 14.964], [1.254, 2.917, 16.662], [0.544, 2.458, 19.149], [8.751, 2.587, 20.051], [1.17, 10.118, 16.588], [0.06, 5.376, 17.486]]}, "structure_after_r2SCAN": {"cell_angstrom": [10.5, 10.5, 29.0], "elements": "Si O O O O Si O Si O O O O O O O O Si O O O O Si Si O Si Si Si Si O O O O O O O O O Si O O O Si Si O O O Si O Si Si Si Si O O Si O O O O O O O Si Si O O Si Si O Si O O Hf O O O Hf O O Hf O Hf Hf Hf O O O Hf Hf Hf O O O O O O O O O O O Hf O Hf Hf O O O Hf Hf O Hf O Hf O O O O O Hf Hf O O O O O Hf O O O O Hf Hf O Hf O O O O O O O Hf Hf O Ge O O Ga Ge O Ga Ga O Ga Ga O O Ga O O O O O O", "tags": "111110011001101000000000011101110111111111001001100110110110101100000001212111111121211212121212122122221121111111212222212221112212211122221222111111111111111111111", "positions_angstrom": [[1.768, 9.755, 11.464], [6.044, 4.695, 16.013], [5.031, 0.673, 16.788], [2.268, 8.227, 11.25], [4.112, 10.237, 10.614], [8.188, 0.898, 6.945], [1.486, 5.811, 5.296], [5.282, 3.259, 12.49], [10.521, 7.028, 11.323], [5.612, 6.841, 7.292], [10.018, 4.666, 8.555], [8.177, 3.243, 10.308], [9.511, 5.998, 13.438], [2.063, 1.444, 7.916], [9.112, 9.052, 10.104], [3.98, 1.221, 5.967], [5.26, 0.381, 6.538], [0.76, 6.857, 7.611], [5.217, 0.581, 8.138], [10.128, 4.132, 6.049], [8.543, 2.496, 7.271], [6.962, 6.324, 8.091], [1.515, 7.2, 6.205], [6.756, 0.891, 6.133], [4.861, 9.972, 9.246], [1.58, 6.754, 11.175], [9.204, 2.035, 10.801], [1.768, 2.787, 15.02], [9.312, 0.175, 5.97], [3.744, 3.845, 12.456], [8.217, 5.899, 11.222], [2.228, 5.99, 12.454], [3.102, 7.544, 6.419], [0.264, 9.815, 12.099], [6.263, 4.328, 11.792], [2.628, 0.147, 12.578], [6.328, 9.424, 9.837], [9.721, 2.359, 13.775], [1.707, 10.461, 10.04], [10.288, 1.608, 9.604], [6.606, 5.355, 9.371], [4.945, 5.899, 15.729], [1.259, 4.335, 6.009], [4.125, 8.691, 8.553], [1.703, 5.836, 9.832], [7.865, 5.227, 7.225], [2.407, 1.551, 6.285], [8.576, 8.373, 12.449], [9.147, 6.839, 12.138], [0.943, 5.465, 8.432], [9.067, 4.085, 7.304], [7.782, 9.152, 9.2], [5.668, 2.978, 14.03], [0.387, 9.993, 7.835], [9.229, 9.631, 11.6], [0.734, 1.887, 14.189], [1.448, 0.438, 5.589], [8.552, 0.629, 11.399], [4.096, 5.51, 14.41], [7.754, 7.709, 8.524], [9.819, 2.676, 12.187], [8.077, 10.421, 8.29], [7.355, 4.662, 10.65], [3.004, 4.939, 13.373], [0.643, 8.482, 5.652], [5.111, 9.277, 6.213], [0.287, 9.986, 6.212], [4.492, 8.036, 7.097], [2.027, 2.975, 5.552], [0.948, 0.635, 8.836], [1.867, 4.512, 7.512], [1.826, 4.255, 14.312], [8.574, 9.795, 21.794], [6.259, 5.42, 18.91], [4.693, 9.788, 23.28], [6.02, 2.584, 18.838], [4.559, 4.556, 18.984], [6.007, 10.003, 19.234], [1.884, 6.605, 15.694], [2.094, 6.265, 17.736], [7.169, 2.427, 16.236], [7.633, 9.549, 18.108], [0.739, 1.033, 22.891], [4.822, 8.151, 19.166], [7.458, 1.046, 21.511], [8.882, 6.216, 19.591], [8.951, 8.043, 17.755], [5.99, 1.041, 22.905], [7.766, 6.248, 17.907], [3.331, 6.279, 21.8], [6.451, 7.849, 18.045], [1.884, 9.781, 23.318], [8.496, 4.203, 17.694], [4.693, 6.282, 23.282], [0.873, 6.396, 19.524], [1.885, 6.278, 23.319], [1.229, 8.106, 17.709], [7.138, 6.294, 23.332], [1.888, 2.78, 23.318], [3.17, 8.74, 14.583], [4.743, 4.538, 21.317], [0.741, 8.031, 22.896], [4.739, 1.036, 21.319], [0.74, 4.531, 22.894], [5.095, 2.488, 15.86], [7.158, 9.793, 16.057], [4.696, 2.79, 23.274], [3.595, 2.77, 19.732], [10.287, 6.05, 15.216], [2.239, 9.841, 17.943], [10.484, 8.048, 14.907], [4.72, 1.105, 19.079], [4.881, 10.48, 14.038], [10.28, 8.098, 19.245], [9.986, 1.045, 21.307], [3.67, 6.46, 19.553], [9.99, 8.04, 21.312], [4.743, 8.03, 21.322], [9.943, 9.794, 23.265], [5.99, 4.541, 22.907], [8.576, 6.294, 21.8], [3.931, 8.71, 17.354], [7.461, 8.042, 21.514], [7.139, 2.792, 23.327], [7.136, 9.792, 23.324], [0.637, 10.091, 19.12], [10.366, 4.593, 19.12], [8.658, 0.917, 17.661], [2.212, 1.031, 21.503], [9.944, 6.289, 23.273], [4.078, 5.874, 17.129], [8.574, 2.795, 21.796], [3.329, 9.782, 21.801], [3.487, 9.707, 19.646], [5.17, 9.26, 15.689], [8.784, 9.735, 19.735], [9.988, 4.543, 21.311], [2.216, 8.03, 21.51], [7.461, 4.548, 21.516], [2.212, 4.53, 21.505], [2.842, 1.177, 18.051], [9.946, 2.791, 23.267], [5.992, 8.038, 22.909], [3.329, 2.782, 21.796], [9.334, 3.657, 14.72], [2.248, 2.831, 18.064], [8.397, 6.02, 15.933], [8.776, 1.108, 14.173], [8.092, 0.855, 15.783], [1.622, 8.34, 15.355], [2.156, 4.49, 18.687], [7.734, 2.603, 18.239], [7.887, 4.19, 15.759], [5.359, 1.885, 11.687], [2.861, 0.139, 14.413], [10.069, 1.117, 19.402], [3.952, 3.332, 17.271], [5.598, 7.346, 15.465], [4.578, 0.384, 12.205], [3.18, 1.951, 14.907], [1.325, 2.914, 16.537], [0.692, 2.59, 19.017], [8.848, 2.653, 19.716], [1.689, 10.114, 15.936], [0.23, 5.435, 17.243]]}, "run_times": ["melt and quench of 2 cells with the learned potential PET-MAD, 64 runs (165 atoms): 2,608 to 5,691 s each on 4 vCPUs (AMD EPYC, Intel Xeon).", "r²SCAN relaxation, 128 runs (165 atoms): 103 to 816 s each on 16 vCPUs (AMD EPYC, Intel Xeon).", "HSE06 single point, 4 runs (165 atoms): 396 to 759 s each on 16 vCPUs (AMD EPYC)."]}